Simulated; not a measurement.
{"formula": "La2Mn2Ni15", "space_group": "R-3m", "property": "electric field gradients and quadrupole couplings", "method": {"name": "r²SCAN", "program": "our DFT code", "known_error": "In our tests on 74 crystals, none a known magnet or with a U, 83 quadrupole couplings lay typically 10% from the measured ones, but small ones can be far off, and in four salts with nearly degenerate d orbitals Fe's Mössbauer splittings were mostly 1.6 to 3 times too large."}, "notes": ["The gradients are for atoms at rest. Vzz is the tensor's principal value of largest size. A coupling is the size of eQVzz/h, for the isotope's tabulated quadrupole moment Q (Stone, IAEA, INDC(NDS)-0833, 2021). A site's number counts its element's sites in the structure's order.", "The gradients are those of the magnetic state, whose order, uneven filling of the orbitals or slight distortion can give a site a gradient or an asymmetry that the structure's symmetry forbids. Where it makes a site's atoms differ, the largest is given. An NQR line leaves out the hyperfine field of that order, which would split it.", "The remaining notes are on the crystal's structure and ground state.", "r²SCAN can give a metal moments that are too large, or that the real one lacks, and can choose the wrong order."], "caution": "Some of these results are doubtful; see the notes after them.", "values": {"sites": {"La": {"Vzz_1e21_V_per_m2": 9.19, "asymmetry": 0.0, "isotope": "139La", "quadrupole_coupling_size_MHz": 45.8, "highest_NQR_line_MHz": 9.81}, "Mn": {"Vzz_1e21_V_per_m2": 4.67, "asymmetry": 0.0, "Vzz_axis": "along c (towards a neighbouring Mn)", "isotope": "55Mn", "quadrupole_coupling_size_MHz": 37.2, "highest_NQR_line_MHz": 11.2}, "Ni1": {"Vzz_1e21_V_per_m2": 1.0, "asymmetry": 0.39, "isotope": "61Ni", "quadrupole_coupling_size_MHz": 3.92, "highest_NQR_line_MHz": 2.01}, "Ni2": {"Vzz_1e21_V_per_m2": -1.73, "asymmetry": 0.82, "isotope": "61Ni", "quadrupole_coupling_size_MHz": 6.79, "highest_NQR_line_MHz": 3.75}, "Ni3": {"Vzz_1e21_V_per_m2": -2.68, "asymmetry": 0.22, "isotope": "61Ni", "quadrupole_coupling_size_MHz": 10.5, "highest_NQR_line_MHz": 5.29}}}, "structure": {"cell": {"a": 8.386, "c": 12.247}, "sites": [["La", "6c", 0, 0, 0.3483], ["Mn", "6c", 0, 0, 0.1022], ["Ni", "9d", 0.5, 0, 0.5], ["Ni", "18f", 0.2889, 0, 0], ["Ni", "18h", 0.164, 0.836, 0.1765]], "relaxed_in": "r²SCAN", "starting_structure": "a calculated one from the Alexandria database"}, "ground_state": {"method": "r²SCAN", "program": "our DFT code", "energy_above_hull_meV_per_atom": 45, "magnetic_order": "ferromagnetic"}, "notes_on_the_results": {"notes": ["By Löwdin's projections, Mn's d orbitals hold 5.64 electrons, and dxy + dx²−y² − (dxz + dyz)/2 − dz² is +0.02, with z along the axis of Vzz. These counts move charge from anions to cations, so they compare only between sites with like neighbours, and to about 0.03 electron. A positive imbalance makes Vzz more positive, but uneven p orbitals, which aren't counted, often outweigh it.", "The gradient at Ni1, Ni2 and Ni3 is less sure than the known error says. In our repeats of gradients over 0.3 × 10²¹ V/m² that passed our other checks, our DFT code's and VASP's sizes differed by over a quarter at 17 of 48 sites of Ni and 12 of 44 of Ir, against 4% of all others.", "At La, Ni1, Ni2 and Ni3, a coarser mesh of k-points may change the gradient by up to a quarter, or by 0.04 × 10²¹ V/m² where it is small.", "Where the asymmetry is near 1, Vzz's sign and axis say little."]}, "run_times": {"this_property": ["Our DFT code, r²SCAN single point with electric field gradients, 2 runs (19 atoms, spin-polarised): 2.0 min (864 k-points) and 3.0 min (400 k-points) on 16 vCPUs.", "Our DFT code, r²SCAN single point (19 atoms, 400 k-points, spin-polarised): 88 s on 16 vCPUs (AMD EPYC).", "Together these used 1.7 vCPU-hours."]}}